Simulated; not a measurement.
{"formula": "Ba2Ag12Al5", "space_group": "R-3m", "property": "relaxed structure and formation energy", "method": {"name": "r²SCAN", "program": "dft", "known_error": "On alloys and other crystals with few anions or none in our tests, it missed measured formation enthalpies by 0.05 eV per atom and volumes by 1.5% on average. Its competing phases and elements may have used any of our builds. Put on one zero, their energies agreed within 0.13 meV per atom in nine of ten, but about one magnetic run in fifty ended in another state."}, "notes": ["A learned potential took the relaxation's first steps, and DFT finished it. No distortion of lower symmetry was looked for, except any that an order of spins or orbitals brings, so the crystal may be unstable against one.", "The hull is built from a list of measured and predicted phases of these elements, in the same method. Most of those were relaxed by a learned potential and then loosely by DFT, which in a few left the potential's cell as it was.", "In our tests the cohesive energies of 22 transition metals missed by 0.4 eV per atom on average, and a compound carries its elements' errors in proportion.", "The states at the Fermi level are averaged over about 0.1 eV.", "A label such as Ag1 counts that element's sites, in the structure's order.", "The formation energy is relative to bcc Ba, fcc Ag and fcc Al.", "Our list of phases has no other structure of this formula, so none was compared."], "values": {"formation_energy_eV_per_atom": -0.161, "energy_above_hull_meV_per_atom": 40, "cohesive_energy_eV_per_atom": 3.13, "band_gap_eV": 0.0, "states_at_fermi_level_per_eV_per_atom": 0.36, "unenhanced_sommerfeld_coefficient_mJ_per_K2_per_mol_of_atoms": 0.86, "density_g_per_cm3": 7.48, "volume_Å3_per_atom": 19.91, "magnetic_order": "none", "dimensions_of_bonding": 3, "is_polar": false, "nearest_neighbours_Å": {"Al–Al": 2.66, "Ag–Al": 2.7, "Ba–Ag": 3.45}, "neighbours": {"Ba": "15 Ag at 3.45 to 3.77 Å, 4 Al (1 at 3.65 and 3 at 3.84 Å) and 1 Ba at 4.10 Å", "Ag1": "4 Al (2 at 2.76 and 2 at 3.11 Å), 6 Ag (2 at 2.82, 2 at 2.93 and 2 at 2.94 Å) and 2 Ba at 3.45 Å [distorted icosahedron]", "Ag2": "3 Al (2 at 2.70 and 1 at 2.86 Å), 6 Ag (2 at 2.93, 2 at 2.94 and 2 at 3.04 Å) and 3 Ba (1 at 3.51, 1 at 3.52 and 1 at 3.77 Å)", "Al1": "4 Al (1 at 2.66 and 3 at 2.97 Å), 9 Ag (3 at 2.86 and 6 at 3.11 Å) and 1 Ba at 3.65 Å", "Al2": "8 Ag (4 at 2.70 and 4 at 2.76 Å), 2 Al at 2.97 Å and 2 Ba at 3.84 Å [icosahedron]"}, "lowest_mixture_of_other_formulas": [{"formula": "BaAg3Al2", "space_group": "Cmcm", "share_of_atoms": 0.632, "formation_energy_eV_per_atom": -0.292, "structure_is_from": "OQMD"}, {"formula": "Ag4Al", "space_group": "P2_13", "share_of_atoms": 0.263, "formation_energy_eV_per_atom": -0.062, "structure_is_by_analogy": true}, {"formula": "Ag", "share_of_atoms": 0.105}], "energy_above_that_mixture_meV_per_atom": 40}, "structure": {"cell": {"a": 9.656, "c": 14.055}, "sites": [["Ba", "6c", 0, 0, 0.3543], ["Ag", "18f", 0.2916, 0, 0], ["Ag", "18h", 0.1537, 0.8463, 0.183], ["Al", "6c", 0, 0, 0.0945], ["Al", "9d", 0.5, 0, 0.5]], "relaxed_in": "r²SCAN", "before_relaxation": {"source": "a calculated one from the Alexandria database", "space_group": "R-3m", "cell": {"a": 9.763, "c": 14.225}, "sites": [["Ba", "6c", 0, 0, 0.3524], ["Ag", "18f", 0.2925, 0, 0], ["Ag", "18h", 0.1527, 0.8473, 0.1824], ["Al", "6c", 0, 0, 0.0928], ["Al", "9d", 0.5, 0, 0.5]]}}, "notes_on_the_results": {"notes": ["No lower state came from starting with parallel spins."]}, "run_times": {"relaxation_and_ground_state": ["The learned potential PET-MAD, first guess at the structure, which DFT may not use (19 atoms): 13 s on 4 vCPUs (AMD EPYC).", "r²SCAN single point, 2 runs (19 atoms): 27 s (108 k-points, light settings) and 41 s (32 k-points, spin-polarised) on 4 vCPUs (Intel Xeon).", "r²SCAN single point, 3 runs (19 atoms): from 6 s to 10 s (both of those: 108 k-points, spin-polarised, light settings) on 16 vCPUs (AMD EPYC), summing to 24 s.", "r²SCAN relaxation, 2 runs (19 atoms): 14 s (108 k-points, 4 steps) and 30 s (256 k-points, 5 steps) on 16 vCPUs (Intel Xeon).", "r²SCAN single point with band energies (19 atoms, 112 k-points, bands at 101 k-points): 37 s on 16 vCPUs (Intel Xeon).", "Together these used 33 vCPU-minutes."]}}